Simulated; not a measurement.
{"formula": "Ba4Sr2Ca3", "space_group": "P-1", "property": "orbital make-up of the electronic states", "method": {"name": "r²SCAN, with Löwdin's projections of the states", "program": "our DFT code", "known_error": "In our tests on 61 crystals, our DFT code and VASP agreed within 0.05 eV on a centre and 1 point on a share nine times in ten, but another choice of orbitals often changes a share by 10 to 60% of itself, and typically moves a centre by 0.1 eV, or by 0.3 for an early metal's d and 0.7 for a metal's p."}, "notes": ["Our DFT code projects the states on free atoms' orbitals, made orthogonal by Löwdin's method, and our own script averages over energy, so counts and shares are approximate.", "A shell's centre is the mean energy of the middle 80% of its filled states, over all its element's atoms, and its marks are the means around their 10% and 90% points. Its count includes its share of the bonds, so a formally empty shell has one too.", "Energies are from the Fermi level, and states are counted down to −17 eV. A shell may have gaps between its marks, so its centre is a mean and needn't be a level. Weight in a distant band can pull a mark far out, and the centre too.", "These states are calculated without spin–orbit coupling, which would split Ba 5p."], "caution": "The crystal's structure or ground state is in some doubt; see the notes after the results.", "values": {"filled_shells": {"Ba 5p": {"electrons_per_atom": 6.0, "centre_eV": -14.56, "lower_mark_eV": -14.7, "upper_mark_eV": -14.4}}, "shares_at_the_fermi_level_percent": null}, "structure": {"cell": {"a": 10.166, "b": 10.174, "c": 11.108, "alpha": 115.39, "beta": 94.28, "gamma": 101}, "sites": [["Ba", "2i", 0.0171, 0.4003, 0.1362], ["Ba", "2i", 0.128, 0.8462, 0.4702], ["Ba", "2i", 0.3096, 0.9249, 0.8618], ["Ba", "2i", 0.4293, 0.3775, 0.2012], ["Sr", "2i", 0.2469, 0.3029, 0.8077], ["Sr", "2i", 0.4587, 0.1846, 0.4709], ["Ca", "2i", 0.0953, 0.0328, 0.195], ["Ca", "2i", 0.1964, 0.4703, 0.5215], ["Ca", "2i", 0.3543, 0.75, 0.1448]], "relaxed_in": "r²SCAN", "starting_structure": "a calculated one from the Alexandria database"}, "ground_state": {"method": "r²SCAN", "program": "our DFT code", "energy_above_hull_meV_per_atom": 0, "magnetic_order": "ferromagnetic", "kind_of_order_is_decided_in_this_method": false}, "notes_on_the_results": {"notes": ["A run for this analysis departs from the ground state's: a moment differs by 0.15 μB. So one of the two isn't converged, or they are in different states. For that reason its figures, which follow, don't count as the crystal's values. States at the Fermi level, per eV and per atom of each element: Ba 5d 0.395, Sr 4d 0.335 and Ca 3d 0.212. So the states there are 43% Ba 5d, 18% Sr 4d, 17% Ca 3d and 21% in other orbitals. The d shells of Ba, Sr and Ca are wide enough to take in part of their neighbours' states, so their shares can be too high. All the states, of both spins, per eV and atom: 0.405 at the Fermi level. Below it they average 1.005 over 0.3 eV and 0.943 over 1.5 eV, and above it 0.735 and 1.522. Within 1.5 eV of the Fermi level, and averaged over about 0.1 eV, that density is highest (2.22) at the upper end of that range. It is lowest (0.38) at +0.05 eV.", "The remaining notes are on the crystal's structure and ground state.", "The crystal's relaxation began in space group C2/c with 18 atoms in the primitive cell, and didn't keep that symmetry.", "The magnetic order is undecided, since a rougher run with opposed spins, which are slight within the atomic spheres, ended near or below parallel spins and wasn't followed up. DFT often gives a metal weak moments that the real one lacks, so this one's may not be real."]}, "run_times": {"this_property": ["Our DFT code, r²SCAN single point with density of states, 4 runs (18 atoms, 392-point k-mesh for the density of states, spin-polarised): from 28 min (4×4×4 k-mesh) to 82 min (6×6×6 k-mesh) on 16 vCPUs (Intel Xeon), summing to 3.4 h.", "Our DFT code, r²SCAN single point with density of states, 2 runs (18 atoms, 392-point k-mesh for the density of states, spin-polarised): 38 min (4×4×4 k-mesh) and 1.8 h (6×6×6 k-mesh) on 32 vCPUs (Intel Xeon).", "Together these used 131 vCPU-hours.", "Of these, the runs added for the analysis of the shells (methods run: r²SCAN) used 33 vCPU-hours.", "Of these, the runs added for the analysis of the Fermi level (methods run: r²SCAN) used 98 vCPU-hours.", "A calculation may also rest on runs that weren't added for it."]}}